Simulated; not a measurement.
{"formula": "Y3Sc2Mg", "space_group": "P4/mmm", "property": "electric field gradients and quadrupole couplings", "method": {"name": "r²SCAN", "program": "dft", "known_error": "In our tests on 74 crystals, none a known magnet or with a U, 83 quadrupole couplings lay typically 10% from the measured ones, but small ones can be far off, and in four salts with nearly degenerate d orbitals Fe's Mössbauer splittings were mostly 1.6 to 3 times too large."}, "notes": ["The gradients are for atoms at rest. Vzz is the tensor's principal value of largest size. A coupling is the size of eQVzz/h, for the isotope's tabulated quadrupole moment Q (Stone, IAEA, INDC(NDS)-0833, 2021). A site's number counts its element's sites in the structure's order.", "The gradients are those of the magnetic state, whose order, uneven filling of the orbitals or slight distortion can give a site a gradient or an asymmetry that the structure's symmetry forbids. Where it makes a site's atoms differ, the largest is given. An NQR line leaves out the hyperfine field of that order, which would split it.", "The remaining notes are on the crystal's structure and ground state.", "r²SCAN can give a metal moments that are too large, or that the real one lacks, and can choose the wrong order."], "caution": "Some of these results are doubtful; see the notes after them.", "values": {"sites": {"Y1": {"Vzz_1e21_V_per_m2": -1.75, "asymmetry": 0.0}, "Y2": {"Vzz_1e21_V_per_m2": -1.24, "asymmetry": 0.0}, "Sc": {"Vzz_1e21_V_per_m2": 1.71, "asymmetry": 0.0, "Vzz_axis": "along c", "isotope": "45Sc", "quadrupole_coupling_size_MHz": 9.1, "highest_NQR_line_MHz": 1.95}, "Mg": {"Vzz_1e21_V_per_m2": -0.49, "asymmetry": 0.0, "isotope": "25Mg", "quadrupole_coupling_size_MHz": 2.38, "highest_NQR_line_MHz": 0.713}}}, "structure": {"cell": {"a": 3.662, "c": 12.854}, "sites": [["Y", "1a", 0, 0, 0], ["Y", "2g", 0, 0, 0.3357], ["Sc", "2h", 0.5, 0.5, 0.1706], ["Mg", "1d", 0.5, 0.5, 0.5]], "relaxed_in": "r²SCAN", "starting_structure": "a calculated one from the Alexandria database"}, "ground_state": {"method": "r²SCAN", "program": "dft", "energy_above_hull_meV_per_atom": 54, "magnetic_order": "ferrimagnetic", "kind_of_order_is_decided_in_this_method": false}, "notes_on_the_results": {"notes": ["At Y1, Y2 and Mg, a coarser mesh of k-points may change the gradient by up to a quarter, or by 0.04 × 10²¹ V/m² where it is small.", "The remaining notes are on the crystal's structure and ground state.", "The magnetic order is undecided, since the lowest states are too close to rank with confidence."]}, "run_times": {"this_property": ["r²SCAN single point with electric field gradients, 2 runs (6 atoms, spin-polarised): 75 s (1,152 k-points) and 1.9 min (2,312 k-points) on 16 vCPUs (AMD EPYC)."]}}